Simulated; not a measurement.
{"series": "Wet etching of SiH₂(OH)–H, with 3 further water molecules", "what_changes": "the etchant", "about": "These values are gathered from the members' own records, and the series may have further members that aren't given here. A pair of members is compared in the methods that have both. The methods disagree on it if two put it in opposite orders, each by more than any stated margin, and it's otherwise too close to tell if one is within that margin. Signs are counted likewise. A percentage is null where the mean size is within the margin. Agreement between methods doesn't show that they're right.", "quantities": [{"quantity": "the free-energy barrier at 25 °C, in kJ/mol, as the largest rise from the separate reactants, their complex or an intermediate", "methods_and_checks": ["Each cluster is a free molecule, whose name gives the bond that breaks after a dash, or as atoms 1 and 2 of its SMILES, and one step's rate isn't a film's etch rate. The functionals' values are def2-TZVPD single points by PySCF 2.15.1, in SMD water unless another continuum is named, on B3LYP-D4's structures, which a learned potential proposed, and with B3LYP-D4's vibrations. Any CCSD(T) is Psi4 1.11's DLPNO, with MP2's correction to the basis limit and ωB97M-V's solvation. The separate reactants are the cluster alone, and the etchant with its waters, each at 1 mol/L but for water, which is pure. Every method's barrier is along the path whose top is the lowest found by ωB97M-V, though it may start from a minimum beside that path, and every method's highest free energy is on that same path, which needn't be the lowest by the other methods. These calculations missed their check against measurements. ωB97M-V's barriers are 13 kJ/mol (17%) off on average for molecules in water, and order 49 of 53 clearly different pairs rightly, but its differences are about as far off as the measured ones are large. Against films' etch rates it's 27 kJ/mol (30%) off for Si, Ge and their compounds, and 44 (54%) too low for metals' oxides. It orders only 24 of 35 clear pairs of films rightly, and wrongly makes nitride faster than silica in dilute HF, and Ge slower than Si in H₂O₂.", {"for": ["OH⁻"], "about": "Water's own path also runs in such a bath, so a barrier above water's doesn't mean that this etchant slows the step."}, {"for": ["H₂O₂, as an oxidant", "HO₂⁻, as an oxidant", "peracetic acid, as an oxidant"], "about": "In our oxidations by peroxides, ωB97M-V is on average 14 kJ/mol (about 12% of the barrier) above CCSD(T) at 100 highest saddles whose O–O is over 1.7 Å, by up to 49, but on average level with it at 292 shorter ones. So a barrier with a long O–O is probably too high, and its choice between two mechanisms with unlike O–O lengths is unreliable."}, {"for": ["H₂O₂, as an oxidant", "HO₂⁻, as an oxidant", "peracetic acid, as an oxidant"], "about": "The products' complex is the lowest oxidised form that was found, which may lie further steps beyond the last saddle."}], "members": [{"member": "water", "note": "Associative.", "ωB97M-V": 108.4, "PBE0-D3(BJ)": 94.5, "r²SCAN-D4": 81.3, "LC-ωPBE-D3(BJ)": 108.6, "CCSD(T)": 116.7, "ωB97M-V in C-PCM": 110.3}, {"member": "OH⁻", "note": "Associative.", "ωB97M-V": 56.2, "PBE0-D3(BJ)": 55.9, "r²SCAN-D4": 55.3, "LC-ωPBE-D3(BJ)": 57.8, "CCSD(T)": 65.4, "ωB97M-V in C-PCM": 56.7}, {"member": "HF", "note": "Associative.", "ωB97M-V": 64.2, "PBE0-D3(BJ)": 56.4, "r²SCAN-D4": 45.7, "LC-ωPBE-D3(BJ)": 65.3, "CCSD(T)": 71.0, "ωB97M-V in C-PCM": 68.0}, {"member": "F⁻", "note": "Associative.", "ωB97M-V": 85.5, "LC-ωPBE-D3(BJ)": 98.1, "CCSD(T)": 94.4, "ωB97M-V in C-PCM": 76.5}, {"member": "HF₂⁻", "note": "Associative.", "ωB97M-V": 64.4, "PBE0-D3(BJ)": 56.8, "r²SCAN-D4": 45.0, "LC-ωPBE-D3(BJ)": 71.2, "CCSD(T)": 72.5, "ωB97M-V in C-PCM": 56.4}, {"member": "H₂O₂, as an oxidant", "note": "Oxidation in several steps.", "ωB97M-V": 116.4, "PBE0-D3(BJ)": 97.4, "r²SCAN-D4": 70.3, "LC-ωPBE-D3(BJ)": 127.3, "CCSD(T)": 119.8, "ωB97M-V in C-PCM": 113.2}, {"member": "HO₂⁻, as an oxidant", "note": "Oxidation in several steps.", "ωB97M-V": 69.1, "PBE0-D3(BJ)": 52.7, "r²SCAN-D4": 30.9, "LC-ωPBE-D3(BJ)": 92.0, "CCSD(T)": 57.2, "ωB97M-V in C-PCM": 61.8}, {"member": "peracetic acid, as an oxidant", "note": "Oxidation in several steps.", "ωB97M-V": 98.2, "PBE0-D3(BJ)": 80.2, "r²SCAN-D4": 53.0, "LC-ωPBE-D3(BJ)": 114.8, "CCSD(T)": 93.0, "ωB97M-V in C-PCM": 104.7}]}, {"quantity": "the path's highest free energy above the separate reactants at 25 °C, in kJ/mol", "methods_and_checks": ["Each cluster is a free molecule, whose name gives the bond that breaks after a dash, or as atoms 1 and 2 of its SMILES, and one step's rate isn't a film's etch rate. The functionals' values are def2-TZVPD single points by PySCF 2.15.1, in SMD water unless another continuum is named, on B3LYP-D4's structures, which a learned potential proposed, and with B3LYP-D4's vibrations. Any CCSD(T) is Psi4 1.11's DLPNO, with MP2's correction to the basis limit and ωB97M-V's solvation. The separate reactants are the cluster alone, and the etchant with its waters, each at 1 mol/L but for water, which is pure. Every method's barrier is along the path whose top is the lowest found by ωB97M-V, though it may start from a minimum beside that path, and every method's highest free energy is on that same path, which needn't be the lowest by the other methods. These calculations missed their check against measurements. ωB97M-V's barriers are 13 kJ/mol (17%) off on average for molecules in water, and order 49 of 53 clearly different pairs rightly, but its differences are about as far off as the measured ones are large. Against films' etch rates it's 27 kJ/mol (30%) off for Si, Ge and their compounds, and 44 (54%) too low for metals' oxides. It orders only 24 of 35 clear pairs of films rightly, and wrongly makes nitride faster than silica in dilute HF, and Ge slower than Si in H₂O₂.", {"for": ["OH⁻"], "about": "Water's own path also runs in such a bath, so a barrier above water's doesn't mean that this etchant slows the step."}, {"for": ["H₂O₂, as an oxidant", "HO₂⁻, as an oxidant", "peracetic acid, as an oxidant"], "about": "In our oxidations by peroxides, ωB97M-V is on average 14 kJ/mol (about 12% of the barrier) above CCSD(T) at 100 highest saddles whose O–O is over 1.7 Å, by up to 49, but on average level with it at 292 shorter ones. So a barrier with a long O–O is probably too high, and its choice between two mechanisms with unlike O–O lengths is unreliable."}, {"for": ["H₂O₂, as an oxidant", "HO₂⁻, as an oxidant", "peracetic acid, as an oxidant"], "about": "The products' complex is the lowest oxidised form that was found, which may lie further steps beyond the last saddle."}], "members": [{"member": "water", "ωB97M-V": 108.4, "PBE0-D3(BJ)": 94.5, "r²SCAN-D4": 81.3, "LC-ωPBE-D3(BJ)": 108.6, "CCSD(T)": 116.7, "ωB97M-V in C-PCM": 110.3}, {"member": "OH⁻", "ωB97M-V": 44.2, "PBE0-D3(BJ)": 43.4, "r²SCAN-D4": 37.6, "LC-ωPBE-D3(BJ)": 51.6, "CCSD(T)": 52.4, "ωB97M-V in C-PCM": 40.5}, {"member": "HF", "ωB97M-V": 64.2, "PBE0-D3(BJ)": 56.4, "r²SCAN-D4": 45.7, "LC-ωPBE-D3(BJ)": 65.3, "CCSD(T)": 71.0, "ωB97M-V in C-PCM": 68.0}, {"member": "F⁻", "ωB97M-V": 85.5, "LC-ωPBE-D3(BJ)": 98.1, "CCSD(T)": 94.4, "ωB97M-V in C-PCM": 76.5}, {"member": "HF₂⁻", "ωB97M-V": 64.4, "PBE0-D3(BJ)": 56.8, "r²SCAN-D4": 45.0, "LC-ωPBE-D3(BJ)": 71.2, "CCSD(T)": 72.5, "ωB97M-V in C-PCM": 56.4}, {"member": "H₂O₂, as an oxidant", "ωB97M-V": 116.4, "PBE0-D3(BJ)": 97.4, "r²SCAN-D4": 70.3, "LC-ωPBE-D3(BJ)": 127.3, "CCSD(T)": 119.8, "ωB97M-V in C-PCM": 113.2}, {"member": "HO₂⁻, as an oxidant", "ωB97M-V": 69.1, "PBE0-D3(BJ)": 52.7, "r²SCAN-D4": 28.3, "LC-ωPBE-D3(BJ)": 92.0, "CCSD(T)": 57.2, "ωB97M-V in C-PCM": 59.3}, {"member": "peracetic acid, as an oxidant", "ωB97M-V": 98.2, "PBE0-D3(BJ)": 80.2, "r²SCAN-D4": 53.0, "LC-ωPBE-D3(BJ)": 114.8, "CCSD(T)": 93.0, "ωB97M-V in C-PCM": 104.7}]}, {"quantity": "the free energy of the whole reaction with the neutral reagent, between separate molecules with no explicit water at 25 °C, in kJ/mol", "methods_and_checks": ["Each cluster is a free molecule, whose name gives the bond that breaks after a dash, or as atoms 1 and 2 of its SMILES, and one step's rate isn't a film's etch rate. The functionals' values are def2-TZVPD single points by PySCF 2.15.1, in SMD water unless another continuum is named, on B3LYP-D4's structures, which a learned potential proposed, and with B3LYP-D4's vibrations. Any CCSD(T) is Psi4 1.11's DLPNO, with MP2's correction to the basis limit and ωB97M-V's solvation. The separate reactants are the cluster alone, and the etchant with its waters, each at 1 mol/L but for water, which is pure.", "Against eight measured equilibria, ωB97M-V's net reactions are 28 kJ/mol (109%) too favourable for the four in which HF replaces a borate's OH, and 6 (47%) off on average for the rest.", {"for": ["HF"], "about": "Against the NBS tables (Wagman et al., J. Phys. Chem. Ref. Data 11, Suppl. 2, 1982), ωB97M-V in SMD hydrates a lone HF 14 kJ/mol (43%) too weakly, and a water 4 kJ/mol (16%) too strongly, which by itself makes the side with HF too high."}], "members": [{"member": "water", "ωB97M-V": -84.2, "PBE0-D3(BJ)": -76.9, "r²SCAN-D4": -89.0, "LC-ωPBE-D3(BJ)": -79.7, "CCSD(T)": -83.3, "ωB97M-V in C-PCM": -91.5}, {"member": "HF", "ωB97M-V": -118.0, "PBE0-D3(BJ)": -109.0, "r²SCAN-D4": -124.3, "LC-ωPBE-D3(BJ)": -112.5, "CCSD(T)": -117.4, "ωB97M-V in C-PCM": -122.9}, {"member": "H₂O₂, as an oxidant", "ωB97M-V": -441.7, "PBE0-D3(BJ)": -435.2, "r²SCAN-D4": -438.2, "LC-ωPBE-D3(BJ)": -441.7, "CCSD(T)": -453.6, "ωB97M-V in C-PCM": -439.1}, {"member": "peracetic acid, as an oxidant", "ωB97M-V": -445.0, "PBE0-D3(BJ)": -436.2, "r²SCAN-D4": -432.1, "LC-ωPBE-D3(BJ)": -446.1, "CCSD(T)": -454.2, "ωB97M-V in C-PCM": -440.5}], "agreement": {"margin": 4.0, "all methods": {"on_each_member's_sign": {"agree": 4, "disagree": 0}, "on_each_pair's_order": {"agree": 5, "disagree": 1}}, "PBE0-D3(BJ) against ωB97M-V": {"on_each_member's_sign": {"agree": 4, "disagree": 0}, "on_each_pair's_order": {"agree": 5, "disagree": 0, "too_close_to_tell": 1}, "mean_difference": 7.9, "mean_absolute_difference_as_percent_of_the_mean_size": 2.9, "mean_absolute_difference_in_changes_between_members_as_percent_of_their_mean_size": 0.6}, "r²SCAN-D4 against ωB97M-V": {"on_each_member's_sign": {"agree": 4, "disagree": 0}, "on_each_pair's_order": {"agree": 5, "disagree": 0, "too_close_to_tell": 1}, "mean_difference": 1.32, "mean_absolute_difference_as_percent_of_the_mean_size": 2.5, "mean_absolute_difference_in_changes_between_members_as_percent_of_their_mean_size": 4.7}, "LC-ωPBE-D3(BJ) against ωB97M-V": {"on_each_member's_sign": {"agree": 4, "disagree": 0}, "on_each_pair's_order": {"agree": 5, "disagree": 0, "too_close_to_tell": 1}, "mean_difference": 2.22, "mean_absolute_difference_as_percent_of_the_mean_size": 1.0, "mean_absolute_difference_in_changes_between_members_as_percent_of_their_mean_size": 1.7}, "CCSD(T) against ωB97M-V": {"on_each_member's_sign": {"agree": 4, "disagree": 0}, "on_each_pair's_order": {"agree": 5, "disagree": 0, "too_close_to_tell": 1}, "mean_difference": -4.9, "mean_absolute_difference_as_percent_of_the_mean_size": 2.1, "mean_absolute_difference_in_changes_between_members_as_percent_of_their_mean_size": 3.4}, "ωB97M-V in C-PCM against ωB97M-V": {"on_each_member's_sign": {"agree": 4, "disagree": 0}, "on_each_pair's_order": {"agree": 5, "disagree": 0, "too_close_to_tell": 1}, "mean_difference": -1.28, "mean_absolute_difference_as_percent_of_the_mean_size": 1.8, "mean_absolute_difference_in_changes_between_members_as_percent_of_their_mean_size": 3.1}}}]}